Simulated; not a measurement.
{"formula": "Sr3IrSn3", "space_group": "C2/m", "property": "electric field gradients and quadrupole couplings", "method": {"name": "r²SCAN", "program": "dft", "known_error": "These runs use's own PAW data, which differ from the ground state's."}, "notes": ["The gradients are for atoms at rest. Vzz is the tensor's principal value of largest size. A coupling is the size of eQVzz/h, for the isotope's tabulated quadrupole moment Q (Stone, IAEA, INDC(NDS)-0833, 2021). A site's number counts its element's sites in the structure's order.", "Spin–orbit coupling is left out, which can move the gradients at and beside Ir and Sn. In our tests it moved some heavy elements' by next to nothing, and Bi's in Bi₂Se₃ by over half."], "caution": "Some of these results are doubtful; see the notes after them.", "structure": {"cell": {"a": 11.922, "b": 4.778, "c": 15.804, "beta": 109.71}, "sites": [["Sr", "4i", 0.019, 0, 0.387], ["Sr", "4i", 0.0999, 0, 0.9188], ["Sr", "4i", 0.2436, 0, 0.2375], ["Ir", "4i", 0.2587, 0, 0.6088], ["Sn", "4i", 0.3276, 0, 0.4595], ["Sn", "4i", 0.389, 0, 0.9221], ["Sn", "4i", 0.4565, 0, 0.7566]], "relaxed_in": "r²SCAN", "starting_structure": "a calculated one from the Alexandria database"}, "values": {"sites": {"Sr1": {"Vzz_1e21_V_per_m2": -4.4, "asymmetry": 0.07, "isotope": "87Sr", "quadrupole_coupling_size_MHz": 32.5, "highest_NQR_line_MHz": 5.41}, "Sr2": {"Vzz_1e21_V_per_m2": 1.34, "asymmetry": 0.85, "isotope": "87Sr", "quadrupole_coupling_size_MHz": 9.9, "highest_NQR_line_MHz": 1.55}, "Sr3": {"Vzz_1e21_V_per_m2": -2.32, "asymmetry": 0.75, "isotope": "87Sr", "quadrupole_coupling_size_MHz": 17.1, "highest_NQR_line_MHz": 2.72}, "Ir": {"Vzz_1e21_V_per_m2": 15.7, "asymmetry": 0.23, "Vzz_axis": "at 87° to its shortest bond (to Sn)", "isotope": "191Ir", "quadrupole_coupling_size_MHz": 310, "highest_NQR_line_MHz": 156}, "Sn1": {"Vzz_1e21_V_per_m2": -16.0, "asymmetry": 0.71}, "Sn2": {"Vzz_1e21_V_per_m2": 16.1, "asymmetry": 0.98}, "Sn3": {"Vzz_1e21_V_per_m2": 19.4, "asymmetry": 0.14}}}, "ground_state": {"method": "r²SCAN", "program": "dft", "energy_above_hull_meV_per_atom": 23, "magnetic_order": "none"}, "notes_on_the_results": {"notes": ["By Löwdin's projections in the DFT code, Ir's d orbitals hold 8.22 electrons, and dxy + dx²−y² − (dxz + dyz)/2 − dz² is −0.09, with z along the axis of Vzz. These counts move charge from anions to cations, so they compare only between sites with like neighbours, and to about 0.03 electron. A positive imbalance makes Vzz more positive, but uneven p orbitals, which aren't counted, often outweigh it.", "The gradient at Ir is less sure than the known error says.", "At Sr1, Sr2, Sr3, Sn1, Sn2 and Sn3, a coarser mesh of k-points may change the gradient by up to a quarter, or by 0.04 × 10²¹ V/m² where it is small.", "Where the asymmetry is near 1, Vzz's sign and axis say little."]}, "run_times": {"this_property": ["r²SCAN single point with electric field gradients (14 atoms, 432 k-points): 53 s on 16 vCPUs (Intel Xeon).", "r²SCAN single point with electric field gradients on a coarser k-mesh as a check (14 atoms, 288 k-points): 4.3 min on 4 vCPUs (Intel Xeon).", "r²SCAN single point (14 atoms, 288 k-points): 36 s on 16 vCPUs (AMD EPYC).", "Together these used 41 vCPU-minutes."]}}